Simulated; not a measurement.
{"formula": "LiSiS2", "space_group": "P2/m", "property": "relaxed structure and formation energy", "method": {"name": "r²SCAN", "program": "dft", "known_error": "On compounds other than oxides and halides in our tests, it missed measured formation enthalpies by 0.06 eV per atom and volumes by 1.6% on average. Its competing phases and elements may have used any of our builds. Put on one zero, their energies agreed within 0.13 meV per atom in nine of ten, but about one magnetic run in fifty ended in another state."}, "notes": ["A learned potential took the relaxation's first steps, and DFT finished it. No distortion of lower symmetry was looked for, except any that an order of spins or orbitals brings, so the crystal may be unstable against one.", "The hull is built from a list of measured and predicted phases of these elements, in the same method. Most of those were relaxed by a learned potential and then loosely by DFT, which in a few left the potential's cell as it was.", "A label such as Li1 counts that element's sites, in the structure's order.", "The formation energy is relative to bcc Li, diamond Si and orthorhombic S₈.", "Our list of phases has no other structure of this formula, so none was compared.", "The gap in r²SCAN is typically 20 to 30% too narrow, by our tests."], "values": {"formation_energy_eV_per_atom": -1.016, "energy_above_hull_meV_per_atom": 32, "cohesive_energy_eV_per_atom": 4.05, "band_gap_eV": 2.33, "gap_is_direct": false, "least_direct_gap_eV": 2.34, "density_g_per_cm3": 2.2, "volume_Å3_per_atom": 18.75, "magnetic_order": "none", "dimensions_of_bonding": 3, "is_polar": false, "nearest_neighbours_Å": {"Si–S": 2.07, "Li–S": 2.57}, "neighbours": {"Li1": "6 S (4 at 2.57 and 2 at 2.86 Å) [LiS₆ octahedron, uneven bonds, angles 81 to 99°]", "Li2": "6 S (4 at 2.63 and 2 at 2.78 Å) [LiS₆ octahedron, angles 82 to 98°]", "Si": "3 S (1 at 2.07 and 2 at 2.20 Å) and 1 Si at 2.32 Å [SiS₃, with angles of 103 and 116°]", "S1": "2 Si at 2.20 Å (103° apart) and 2 Li at 2.78 and 2.86 Å", "S2": "1 Si at 2.07 Å and 4 Li (2 at 2.57 and 2 at 2.63 Å)"}, "shortest_distances_of_other_pairs_Å": {"Li–Li": 3.45, "Li–Si": 3.65}, "lowest_mixture_of_other_formulas": [{"formula": "Li2SiS3", "space_group": "Cmc2_1", "share_of_atoms": 0.75, "formation_energy_eV_per_atom": -1.208, "structure_is_from": "the Materials Project"}, {"formula": "SiS2", "space_group": "Ibam", "share_of_atoms": 0.188, "formation_energy_eV_per_atom": -0.759, "structure_is_from": "the Materials Project"}, {"formula": "Si", "share_of_atoms": 0.062}], "energy_above_that_mixture_meV_per_atom": 32}, "structure": {"cell": {"a": 6.269, "b": 3.453, "c": 6.95, "beta": 94.5}, "sites": [["Li", "1a", 0, 0, 0], ["Li", "1c", 0, 0, 0.5], ["Si", "2n", 0.4646, 0.5, 0.3339], ["S", "2m", 0.3558, 0, 0.7652], ["S", "2n", 0.14, 0.5, 0.2539]], "relaxed_in": "r²SCAN", "before_relaxation": {"source": "a calculated one from the Alexandria database", "space_group": "P2/m", "cell": {"a": 6.296, "b": 3.463, "c": 7.088, "beta": 95.96}, "sites": [["Li", "1a", 0, 0, 0], ["Li", "1c", 0, 0, 0.5], ["Si", "2n", 0.4605, 0.5, 0.3361], ["S", "2m", 0.3613, 0, 0.7618], ["S", "2n", 0.1332, 0.5, 0.2551]]}}, "notes_on_the_results": {"notes": ["Through its 6 S, each Li shares faces with 2 Li, edges with 2 Li, and corners with 4 Li (Li–S–Li 141°) and 8 Si. Through its 3 S, Si shares corners with 8 Li and 2 Si (Si–S–Si 103°).", "The relaxed crystal is itself among the listed phases, one from Alexandria.", "No moments survive from a start with parallel spins.", "The band gap is indirect, from Γ to a point near k = (0.05, 0, 0.27). At their nearest, the two edges' k-points lie 0.25 Å⁻¹ apart. The least direct gap lies at a point near k = (0.06, 0, 0.21). Here k is in the reciprocal axes of the conventional cell."]}, "run_times": {"relaxation_and_ground_state": ["The learned potential PET-MAD, first guess at the structure, which DFT may not use (8 atoms): 12 s on 4 vCPUs (AMD EPYC).", "r²SCAN single point, 2 runs (8 atoms): 6 s (60 k-points, spin-polarised) and 9 s (252 k-points) on 4 vCPUs (AMD EPYC).", "r²SCAN relaxation (8 atoms, 60 k-points, 8 steps): 11 s on 4 vCPUs (AMD EPYC).", "r²SCAN single point with band energies, 3 runs (8 atoms, 60 k-points): from 6 s (bands at 37 k-points) to 9 s (bands at 136 k-points) on 4 vCPUs (Intel Xeon), summing to 23 s.", "Together these used 4.1 vCPU-minutes."]}}